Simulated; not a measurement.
{"formula": "V6W2Al", "space_group": "C2/m", "property": "orbital make-up of the electronic states", "method": {"name": "r²SCAN, with Löwdin's projections of the states", "program": "our DFT code", "known_error": "In our tests on 61 crystals, our DFT code and VASP agreed within 0.05 eV on a centre and 1 point on a share nine times in ten, but another choice of orbitals often changes a share by 10 to 60% of itself, and typically moves a centre by 0.1 eV, or by 0.3 for an early metal's d and 0.7 for a metal's p."}, "notes": ["Our DFT code projects the states on free atoms' orbitals, made orthogonal by Löwdin's method, and our own script averages over energy, so counts and shares are approximate.", "A shell's centre is the mean energy of the middle 80% of its filled states, over all its element's atoms, and its marks are the means around their 10% and 90% points. Its count includes its share of the bonds, so a formally empty shell has one too.", "Energies are from the Fermi level, and states are counted down to −17 eV. A shell may have gaps between its marks, so its centre is a mean and needn't be a level. Weight in a distant band can pull a mark far out, and the centre too.", "Densities of states are of both spins, and are converged to about 5%, except beside narrow peaks and in dips. Those at the Fermi level are averaged over about 0.1 eV, so beside a steep edge they take in its tail.", "The rest of the states lies in shells that aren't named, such as most elements' outer s, or in no orbital, as between the atoms. Most metals' empty p shells aren't projected on, so their neighbours' counts and shares take in part of that weight.", "These states are calculated without spin–orbit coupling, which would split W 5d."], "caution": "The crystal's structure or ground state is in some doubt; see the notes after the results.", "values": {"filled_shells": {"V 3d": {"electrons_per_atom": 3.9, "centre_eV": -1.49, "lower_mark_eV": -3.4, "upper_mark_eV": -0.3}, "W 5d": {"electrons_per_atom": 5.1, "centre_eV": -2.33, "lower_mark_eV": -4.0, "upper_mark_eV": -0.7}, "Al 3p": {"electrons_per_atom": 2.6, "centre_eV": -2.99, "lower_mark_eV": -5.3, "upper_mark_eV": -0.7}}, "states_at_the_fermi_level_per_eV_per_atom": 1.0, "mean_states_per_eV_per_atom_in_ranges_from_the_fermi_level": {"−1.5 to 0 eV": 1.36, "−0.3 to 0 eV": 1.14, "0 to 0.3 eV": 1.03, "0 to 1.5 eV": 0.69}, "shares_at_the_fermi_level_percent": {"V 3d": 71, "W 5d": 12, "Al 3p": 4, "the rest": 13}, "states_at_the_fermi_level_per_eV_per_atom_of_its_element": {"V 3d": 1.06, "W 5d": 0.54, "Al 3p": 0.39}}, "structure": {"cell": {"a": 12.439, "b": 4.333, "c": 5.015, "beta": 110.42}, "sites": [["V", "4i", 0.2264, 0, 0.1127], ["V", "4i", 0.337, 0, 0.6727], ["V", "4i", 0.4422, 0, 0.2322], ["W", "4i", 0.1144, 0, 0.564], ["Al", "2a", 0, 0, 0]], "relaxed_in": "r²SCAN", "starting_structure": "a calculated one from the Alexandria database"}, "ground_state": {"method": "r²SCAN", "program": "our DFT code", "energy_above_hull_meV_per_atom": 93, "magnetic_order": "antiferromagnetic", "kind_of_order_is_decided_in_this_method": false}, "notes_on_the_results": {"notes": ["Within 1.5 eV of the Fermi level the density of states, per eV and atom and averaged over about 0.1 eV, is highest (1.53) at −0.85 eV. Within 1.5 eV of the Fermi level it is lowest (0.25) at +0.95 eV.", "The remaining notes are on the crystal's structure and ground state.", "The magnetic order is undecided, since the lowest states are too close to rank with confidence. DFT often gives a metal weak moments that the real one lacks, so this one's may not be real."]}, "run_times": {"this_property": ["Our DFT code, r²SCAN single point with density of states (9 atoms, 648 k-points, 3,584-point k-mesh for the density of states, spin-polarised): 5.6 min on 16 vCPUs (AMD EPYC)."]}}